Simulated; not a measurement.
{"formula": "SrPdCr2O8", "space_group": "P-3", "property": "dielectric response", "method": {"name": "r²SCAN finite displacements for the vibrations and the Born charges, by forces and Berry phases, and HSE06 perturbation theory for the electronic permittivity, at 0 K, in its magnetic order", "program": "dft", "known_error": "In our tests of this method on magnetic insulators in which HSE06 gave a value, most of them with a U, the electronic permittivity was typically 5% from the measured one (12 crystals, whose mean errors reached 10%), and the static one typically 7% (15, many measured at room temperature, whose mean errors reached 21%), but no tested crystal had a moment on a 4d or 5d metal."}, "notes": ["Perturbation theory here doesn't take r²SCAN with spin, so the electronic permittivity is HSE06's, on the same structure.", "The indices and the reflectance, at normal incidence, hold well below the gap and above the vibrations, and the polarisability is by Clausius and Mossotti's relation. A single permittivity is a mean over directions, and the single index and the reflectance follow from the mean electronic permittivity. The principal indices are listed lowest first, and the birefringence is their spread.", "Tensors have x along a and y in the plane of a and b, and a Born tensor is that of the atom at its site's listed position, with a row for each direction of the field. An element's sites are numbered in the structure's order.", "The listed frequencies are harmonic, at Γ and transverse, with each degenerate set given once, and a negative one is imaginary. Stability away from Γ wasn't calculated.", "The remaining notes are on the crystal's structure and ground state.", "r²SCAN can choose the wrong magnetic order, or give one to a crystal that really has none."], "caution": "Some of these results are doubtful; see the notes after them.", "values": {"static_permittivity": null, "electronic_permittivity": 4.44, "ionic_permittivity": null, "refractive_index": 2.11, "principal_refractive_indices": [1.981, 2.168, 2.168], "birefringence": 0.187, "reflectance_below_the_gap": 0.127, "electronic_polarisability_Å3_per_formula_unit": 22.2, "static_permittivity_tensor": null, "electronic_permittivity_tensor": [[4.7, 0, 0], [0, 4.7, 0], [0, 0, 3.92]], "born_charges_e": [{"site": "Sr", "mean": 2.8, "tensor": [[2.75, 0.13, 0], [-0.13, 2.75, 0], [0, 0, 2.91]]}, {"site": "Pd", "mean": 2.22, "tensor": [[2.36, 0.19, 0], [-0.19, 2.36, 0], [0, 0, 1.96]]}, {"site": "Cr", "mean": 3.8, "tensor": [[4.24, -0.86, 0], [0.86, 4.24, 0], [0, 0, 2.94]]}, {"site": "O1", "mean": -1.43, "tensor": [[-0.69, 0.1, 0], [-0.1, -0.69, 0], [0, 0, -2.92]]}, {"site": "O2", "mean": -1.63, "tensor": [[-0.51, -0.17, 0.08], [-0.56, -3.56, 0.77], [0.02, 0.42, -0.82]]}], "infrared_active_frequencies_cm-1": [-17, 137, 148, 153, 202, 262, 362, 399, 425, 868, 885, 945], "permittivity_that_each_adds": null, "other_optical_frequencies_cm-1": [91, 111, 168, 212, 361, 397, 429, 879, 883, 971], "highest_polar_longitudinal_frequency_cm-1": 1002}, "structure": {"cell": {"a": 5.335, "c": 7.07}, "sites": [["Sr", "1a", 0, 0, 0], ["Pd", "1b", 0, 0, 0.5], ["Cr", "2d", "1/3", "2/3", 0.2311], ["O", "2d", "1/3", "2/3", 1.0019], ["O", "6g", 0.0964, 0.3356, 0.3013]], "relaxed_in": "r²SCAN", "starting_structure": "a calculated one from the Alexandria database"}, "ground_state": {"method": "r²SCAN", "program": "dft", "energy_above_hull_meV_per_atom": 65, "magnetic_order": "ferromagnetic", "kind_of_order_is_decided_in_this_method": false}, "notes_on_the_results": {"notes": ["The static permittivity is too unsure to count as a result. A polar vibration, at 17i cm⁻¹, is too near zero to tell whether the crystal would distort, since for such a vibration a real frequency under 22 cm⁻¹ can't be told from an imaginary one. From the electrons and the real vibrations alone, the static permittivity would be 8.34 in the plane of a and b and 6.37 along c, with a mean of 7.68. That leaves out a polar vibration that came out imaginary or at zero, so a real crystal's value may be far higher for a field along that vibration's dipole.", "The lowest optical vibration's kinetic energy is 55% Sr and 35% O, and the highest one's 70% O and 30% Cr.", "By site, the lowest vibration's kinetic energy is 55% Sr, 25% O1 and 10% O2.", "Where the gap without exact exchange is narrow or closed, as it is here, HSE06's electronic permittivity can be far off.", "The structure's symmetry forbids piezoelectricity.", "For comparison, the crystal was relaxed again and calculated wholly in PBEsol, with a U of 2.8 eV on Cr and 3.5 eV on Pd. Its volume there is 3.5% larger, and its space group is P-3m1. Its gap on the k-mesh is then 1.51 eV. That gives a mean electronic permittivity of 4.87 and no firm static one, with the lowest vibration at 53i cm⁻¹. That relaxation, and any run in PBEsol with phonons or Berry phases, count in this record's times, but not in its values.", "The remaining notes are on the crystal's structure and ground state.", "The magnetic order is undecided, since the lowest states are too close to rank with confidence.", "The gap depends on the order: in r²SCAN and on the same k-points, another state, with opposed spins and no net moment, has a gap that is 0.05 eV wider.", "Without a U, the gap in r²SCAN of a compound with moments on an open d shell can be several times too narrow."]}, "run_times": {"this_property": ["r²SCAN finite-difference Γ-point phonons with their ground state (12 atoms, 81 k-points, spin-polarised): 2.2 min on 16 vCPUs (Intel Xeon).", "r²SCAN single point with Berry-phase polarisation (12 atoms, 144 k-points, spin-polarised): 22 s on 4 vCPUs (Intel Xeon).", "r²SCAN single point with Berry-phase polarisation, 12 runs (12 atoms, 144 k-points, spin-polarised): 10 to 62 s each on 16 vCPUs, summing to 4.2 min.", "HSE06 single point (12 atoms, 24 k-points, spin-polarised): 8 s on 16 vCPUs (AMD EPYC).", "HSE06 DFPT permittivity and Born charges with their ground state (12 atoms, 24 k-points, further k-points of its own for the field's response, spin-polarised): 5.0 min on 16 vCPUs (Intel Xeon).", "PBEsol+U single point (12 atoms, 72 k-points, spin-polarised): 12 s on 4 vCPUs (Intel Xeon).", "PBEsol+U relaxation, 2 runs (12 atoms, 72 k-points, spin-polarised): 15 s (2 steps) and 42 s (10 steps) on 4 vCPUs (Intel Xeon).", "PBEsol+U relaxation (12 atoms, 294 k-points, spin-polarised, 2 steps): 6 s on 16 vCPUs (AMD EPYC).", "PBEsol+U single point with band energies, 2 runs (12 atoms, 294 k-points, spin-polarised): 7 s (bands at 54 k-points) and 19 s (bands at 32 k-points) on 16 vCPUs.", "PBEsol+U DFPT Γ-point phonons, permittivity and Born charges with their ground state (12 atoms, 81 k-points, further k-points of its own for the field's response, spin-polarised): 26 s on 16 vCPUs (AMD EPYC).", "Together these used 3.4 vCPU-hours."]}}